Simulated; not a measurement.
{"formula": "RuRh2", "space_group": "I4/mmm", "property": "relaxed structure and formation energy", "method": {"name": "r²SCAN", "program": "dft", "known_error": "On alloys and other crystals with few anions or none in our tests, it missed measured formation enthalpies by 0.05 eV per atom and volumes by 1.5% on average. Its competing phases and elements may have used any of our builds. Put on one zero, their energies agreed within 0.13 meV per atom in nine of ten, but about one magnetic run in fifty ended in another state."}, "notes": ["A learned potential took the relaxation's first steps, and DFT finished it. No distortion of lower symmetry was looked for, except any that an order of spins or orbitals brings, so the crystal may be unstable against one.", "The hull is built from a list of measured and predicted phases of these elements, in the same method. Most of those were relaxed by a learned potential and then loosely by DFT, which in a few left the potential's cell as it was.", "In our tests the cohesive energies of 22 transition metals missed by 0.4 eV per atom on average, and a compound carries its elements' errors in proportion.", "The states at the Fermi level are averaged over about 0.1 eV.", "The formation energy is relative to hcp Ru and fcc Rh.", "Our list of phases has no other structure of this formula, so none was compared."], "structure": {"cell": {"a": 2.68, "c": 11.402}, "sites": [["Ru", "2a", 0, 0, 0], ["Rh", "4e", 0, 0, 0.3372]], "relaxed_in": "r²SCAN", "before_relaxation": {"source": "a calculated one from the Alexandria database", "space_group": "I4/mmm", "cell": {"a": 2.706, "c": 11.54}, "sites": [["Ru", "2a", 0, 0, 0], ["Rh", "4e", 0, 0, 0.3373]]}}, "values": {"formation_energy_eV_per_atom": 0.004, "energy_above_hull_meV_per_atom": 9, "cohesive_energy_eV_per_atom": 5.72, "band_gap_eV": 0.0, "states_at_fermi_level_per_eV_per_atom": 0.93, "unenhanced_sommerfeld_coefficient_mJ_per_K2_per_mol_of_atoms": 2.19, "density_g_per_cm3": 12.45, "volume_Å3_per_atom": 13.65, "magnetic_order": "none", "dimensions_of_bonding": 3, "is_polar": false, "nearest_neighbours_Å": {"Ru–Rh": 2.65}, "neighbours": {"Ru": "8 Rh at 2.65 Å and 4 Ru at 2.68 Å [cuboctahedron]", "Rh": "4 Ru at 2.65 Å and 8 Rh (4 at 2.68 and 4 at 2.75 Å) [cuboctahedron]"}, "lowest_mixture_of_other_formulas": [{"formula": "RuRh", "space_group": "P-3m1", "share_of_atoms": 0.571, "formation_energy_eV_per_atom": -0.008, "structure_is_from": "Alexandria"}, {"formula": "RuRh8", "space_group": "I4/mmm", "share_of_atoms": 0.429, "formation_energy_eV_per_atom": -0.002, "structure_is_from": "Alexandria"}], "energy_above_that_mixture_meV_per_atom": 9}, "notes_on_the_results": {"notes": ["The relaxed crystal is itself among the listed phases, one from Alexandria.", "No lower state came from starting with parallel or opposed spins."]}, "run_times": {"relaxation_and_ground_state": ["The learned potential PET-MAD, first guess at the structure, which DFT may not use (3 atoms): 13 s on 4 vCPUs (AMD EPYC).", "r²SCAN single point, 13 runs: from 4 s (3 atoms, 243 k-points, spin-polarised) to 17 s (6 atoms, 400 k-points, spin-polarised, light settings) on 4 vCPUs (AMD EPYC), summing to 1.8 min.", "r²SCAN relaxation (3 atoms, 1,125 k-points, 6 steps): 9 s on 4 vCPUs (AMD EPYC).", "r²SCAN relaxation (3 atoms, 5,400 k-points, 6 steps): 12 s on 16 vCPUs (AMD EPYC).", "r²SCAN single point with band energies (3 atoms, 1,125 k-points, bands at 387 k-points): 9 s on 4 vCPUs (AMD EPYC).", "Together these used 12 vCPU-minutes."]}}